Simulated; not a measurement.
{"formula": "TaRuSb", "space_group": "F-43m", "property": "relaxed structure and formation energy", "method": {"name": "r²SCAN", "program": "dft", "known_error": "On compounds other than oxides and halides in our tests, it missed measured formation enthalpies by 0.06 eV per atom and volumes by 1.6% on average."}, "notes": ["A learned potential took the relaxation's first steps, and DFT finished it. No distortion of lower symmetry was looked for, except any that an order of spins or orbitals brings, so the crystal may be unstable against one.", "The values with spin–orbit coupling rest on a further run, with no atom moved. All the others leave it out.", "The hull is built from a list of measured and predicted phases of these elements, in the same method. Most of those were relaxed by a learned potential and then loosely by DFT, which in a few left the potential's cell as it was.", "In our tests the cohesive energies of 22 transition metals missed by 0.4 eV per atom on average, and a compound carries its elements' errors in proportion.", "The formation energy is relative to bcc Ta, hcp Ru and rhombohedral Sb.", "Our list of phases has no other structure of this formula, so none was compared."], "caution": "Some of these results are doubtful; see the notes after them.", "values": {"formation_energy_eV_per_atom": -0.465, "energy_above_hull_meV_per_atom": 0, "cohesive_energy_eV_per_atom": 6.06, "band_gap_eV": 0.86, "gap_is_direct": false, "least_direct_gap_eV": 2.16, "density_g_per_cm3": 11.51, "volume_Å3_per_atom": 19.42, "magnetic_order": "none", "formation_energy_with_spin_orbit_eV_per_atom": -0.461, "band_gap_with_spin_orbit_eV": 0.83, "least_direct_gap_with_spin_orbit_eV": 2.01, "dimensions_of_bonding": 3, "is_polar": false, "nearest_neighbours_Å": {"Ru–Sb": 2.66, "Ta–Ru": 2.66}, "neighbours": {"Ta": "4 Ru at 2.66 Å and 6 Sb at 3.08 Å", "Ru": "4 Ta at 2.66 Å and 4 Sb at 2.66 Å", "Sb": "4 Ru at 2.66 Å and 6 Ta at 3.08 Å"}, "lowest_mixture_of_other_formulas": [{"formula": "TaRu", "space_group": "P2/m", "share_of_atoms": 0.5, "formation_energy_eV_per_atom": -0.429, "structure_is_from": "our own calculations"}, {"formula": "RuSb2", "space_group": "Pnnm", "share_of_atoms": 0.25, "formation_energy_eV_per_atom": -0.286, "structure_is_from": "the Materials Project"}, {"formula": "TaSb2", "space_group": "C2/m", "share_of_atoms": 0.25, "formation_energy_eV_per_atom": -0.18, "structure_is_from": "the Materials Project"}], "energy_above_that_mixture_meV_per_atom": -134}, "structure": {"cell": {"a": 6.154}, "sites": [["Ta", "4a", 0, 0, 0], ["Ru", "4c", 0.25, 0.25, 0.25], ["Sb", "4b", 0.5, 0.5, 0.5]], "relaxed_in": "r²SCAN", "before_relaxation": {"source": "a calculated one from the Materials Project", "space_group": "F-43m", "cell": {"a": 6.159}, "sites": [["Ta", "4a", 0, 0, 0], ["Ru", "4c", 0.25, 0.25, 0.25], ["Sb", "4b", 0.5, 0.5, 0.5]]}}, "notes_on_the_results": {"notes": ["The relaxed crystal is itself among the listed phases, one from the Materials Project, and the Materials Project or the COD lists a sample in its space group.", "No moments survive from a start with parallel spins.", "The band gap is indirect, from L to X. The least direct gap lies at a point near k = (1, 0.08, 0). Here k is in the reciprocal axes of the conventional cell.", "Without spin–orbit coupling, a narrow gap in r²SCAN of a compound of Sb, Te, Hg or Tl can be too wide as well as too narrow."]}, "run_times": {"relaxation_and_ground_state": ["r²SCAN single point, 3 runs (3 atoms): from 2 s (5×5×5 k-mesh) to 5 s (9×9×9 k-mesh) on 4 vCPUs (AMD EPYC), summing to 12 s.", "r²SCAN relaxation (3 atoms, 7×7×7 k-mesh, 4 steps): 9 s on 4 vCPUs (Intel Xeon).", "r²SCAN single point with band energies, 4 runs (3 atoms, 6×6×6 k-mesh): from 3 s (bands at 47 k-points) to 5 s (bands at 21 k-points) on 4 vCPUs, summing to 14 s.", "r²SCAN+SOC single point with band energies (3 atoms, 5×5×5 k-mesh, bands at 9 k-points): 8 s on 4 vCPUs (AMD EPYC).", "Together these used 2.9 vCPU-minutes."]}}